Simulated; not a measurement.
{"formula": "La2Rh4P3", "space_group": "I-4m2", "property": "orbital make-up of the electronic states", "method": {"name": "r²SCAN, with Löwdin's projections of the states", "program": "our DFT code", "known_error": "In our tests on 61 crystals, our DFT code and VASP agreed within 0.05 eV on a centre and 1 point on a share nine times in ten, but another choice of orbitals often changes a share by 10 to 60% of itself, and typically moves a centre by 0.1 eV, or by 0.3 for an early metal's d and 0.7 for a metal's p."}, "notes": ["Our DFT code projects the states on free atoms' orbitals, made orthogonal by Löwdin's method, and our own script averages over energy, so counts and shares are approximate.", "A shell's centre is the mean energy of the middle 80% of its filled states, over all its element's atoms, and its marks are the means around their 10% and 90% points. Its count includes its share of the bonds, so a formally empty shell has one too.", "Energies are from the Fermi level, and states are counted down to −12 eV, or −17 for La 5d and P 3p. A shell may have gaps between its marks, so its centre is a mean and needn't be a level. Weight in a distant band can pull a mark far out, and the centre too.", "Densities of states are of both spins, and are converged to about 5%, except beside narrow peaks and in dips. Those at the Fermi level are averaged over about 0.1 eV, so beside a steep edge they take in its tail.", "The rest of the states lies in shells that aren't named, such as most elements' outer s, or in no orbital, as between the atoms. Most metals' empty p shells aren't projected on, so their neighbours' counts and shares take in part of that weight.", "The d shell of La is wide enough to take in part of the neighbours' states, so its weight in the filled states and at the Fermi level can be too high.", "The f shell of La is empty in the free atom, so its count is mixed in from other states, and its weight in the filled states and at the Fermi level depends much on the projection."], "values": {"filled_shells": {"La 5d": {"electrons_per_atom": 2.2, "centre_eV": -2.91, "lower_mark_eV": null, "upper_mark_eV": -0.6}, "La 4f": {"electrons_per_atom": 0.2, "centre_eV": -2.08, "lower_mark_eV": -5.2, "upper_mark_eV": -0.4}, "Rh 4d": {"electrons_per_atom": 8.3, "centre_eV": -2.66, "lower_mark_eV": -5.1, "upper_mark_eV": -1.1}, "P 3p": {"electrons_per_atom": 3.5, "centre_eV": -4.23, "lower_mark_eV": -6.4, "upper_mark_eV": -1.0}}, "states_at_the_fermi_level_per_eV_per_atom": 0.28, "mean_states_per_eV_per_atom_in_ranges_from_the_fermi_level": {"−1.5 to 0 eV": 0.71, "−0.3 to 0 eV": 0.35, "0 to 0.3 eV": 0.3, "0 to 1.5 eV": 0.36}, "shares_at_the_fermi_level_percent": {"Rh 4d": 46, "La 5d": 21, "P 3p": 20, "La 4f": 4, "the rest": 9}, "states_at_the_fermi_level_per_eV_per_atom_of_its_element": {"La 5d": 0.26, "La 4f": 0.045, "Rh 4d": 0.29, "P 3p": 0.17}}, "structure": {"cell": {"a": 4.108, "c": 19.118}, "sites": [["La", "4e", 0, 0, 0.1282], ["Rh", "4e", 0, 0, 0.3038], ["Rh", "4f", 0, 0.5, 0.5007], ["P", "2c", 0, 0.5, 0.25], ["P", "4e", 0, 0, 0.4262]], "relaxed_in": "r²SCAN", "starting_structure": "a calculated one, made by putting other elements into a structure from the Materials Project or the Crystallography Open Database and relaxing it with the learned potential PET-OMat"}, "ground_state": {"method": "r²SCAN", "program": "our DFT code", "energy_above_hull_meV_per_atom": 9, "magnetic_order": "none"}, "notes_on_the_results": {"notes": ["Part of La 5d lies far down, among the s bands, which pull its lower mark down to −8.6 eV, so that isn't given as a value.", "Within 1.5 eV of the Fermi level the density of states, per eV and atom and averaged over about 0.1 eV, is highest (1.33) at the lower end of that range. Within 1.5 eV of the Fermi level it is lowest (0.17) at +1.00 eV."]}, "run_times": {"this_property": ["Our DFT code, r²SCAN single point with density of states (9 atoms, 9×9×9 k-mesh, 16×16×16 k-mesh for the density of states): 88 s on 16 vCPUs (AMD EPYC)."]}}